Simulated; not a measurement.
{"formula": "Na2YPuO6", "space_group": "R3", "property": "relaxed structure and formation energy", "method": {"name": "r²SCAN+U (U = 1 eV on Pu)", "program": "dft", "known_error": "On 18 oxides and halides of Np and Pu in our tests, each left out of the fit of its elements' energies, it missed measured formation enthalpies by 0.04 eV per atom on average, but, partly against estimated enthalpies, it put some halides 0.05 to 0.27 too low."}, "notes": ["A learned potential took the relaxation's first steps, and DFT finished it. No distortion of lower symmetry was looked for, except any that an order of spins or orbitals brings, so the crystal may be unstable against one.", "The values with spin–orbit coupling rest on a further run, with no atom moved and the spins started along c. All the others leave it out.", "The hull is built from a list of measured and predicted phases of these elements, in the same method. Most of those were relaxed by a learned potential and then loosely by DFT, which in a few left the potential's cell as it was.", "The energies of the metals with a U, and of O₂, F₂ and Cl₂, each have a shift that is fitted to measured formation enthalpies.", "The density takes Pu's mass number as 244.", "A label such as Na1 counts that element's sites, in the structure's order.", "The formation energy is relative to bcc Na, hcp Y (ferromagnetic in r²SCAN, unlike the real metal; the moments lower that metal by about 40 meV per Y atom), Pu's fitted energy and O₂'s fitted energy.", "Our list of phases has no other structure of this formula, so none was compared.", "The moments on plutonium are the spins alone, without the orbital moment, which opposes the spin and is usually as large or larger. The real moments on plutonium, and their order, may be quite different, or they may vanish.", "Plutonium has no stable isotope, so this crystal is radioactive.", "Its gap is called direct or indirect in the zone of the magnetic cell, which is twice as large as the crystal's primitive cell and folds its bands.", "The formation energy isn't corrected for spin–orbit coupling.", "In our tests on NpO₂ and PuO₂, the gap in r²SCAN+U was 0.9 to 1.4 eV too narrow (against the measured gaps in McCleskey et al., J. Appl. Phys. 113, 013515, 2013).", "With spin–orbit coupling a gap in r²SCAN+U is usually too narrow, so it needn't be nearer the real one than the gap without.", "r²SCAN+U can choose the wrong magnetic order, or give one to a crystal that really has none."], "caution": "Some of these results are doubtful; see the notes after them.", "structure": {"cell": {"a": 5.742, "c": 14.464}, "sites": [["Na", "3a", 0, 0, 0], ["Na", "3a", 0, 0, 0.499], ["Y", "3a", 0, 0, 0.2316], ["Pu", "3a", 0, 0, 0.729], ["O", "9b", 0.0165, 0.4135, 0.4721], ["O", "9b", 0.084, 0.722, 0.3138]], "relaxed_in": "r²SCAN+U (U = 1 eV on Pu)", "before_relaxation": {"source": "a calculated one from the Alexandria database", "space_group": "R3", "cell": {"a": 5.811, "c": 14.631}, "sites": [["Na", "3a", 0, 0, 0], ["Na", "3a", 0, 0, 0.4999], ["Y", "3a", 0, 0, 0.2351], ["Pu", "3a", 0, 0, 0.7329], ["O", "9b", 0.0176, 0.4171, 0.4765], ["O", "9b", 0.087, 0.7264, 0.3184]]}}, "values": {"formation_energy_eV_per_atom": -2.657, "energy_above_hull_meV_per_atom": 49, "band_gap_eV": 2.25, "gap_is_direct": false, "least_direct_gap_eV": 2.31, "density_g_per_cm3": 5.73, "volume_Å3_per_atom": 13.77, "magnetic_order": "antiferromagnetic", "kind_of_order_is_decided_in_this_method": true, "net_moment_μB_per_formula_unit": 0.0, "band_gap_with_spin_orbit_eV": 1.88, "dimensions_of_bonding": 3, "is_polar": true, "nearest_neighbours_Å": {"Pu–O": 2.0, "Y–O": 2.23, "Na–O": 2.34}, "neighbours": {"Na1": "6 O (3 at 2.34 and 3 at 2.71 Å)", "Na2": "6 O (3 at 2.36 and 3 at 2.68 Å)", "Y": "6 O (3 at 2.23 and 3 at 2.26 Å) [YO₆ octahedron]", "Pu": "6 O at 2.00 Å [PuO₆ octahedron]", "O1": "1 Pu at 2.00 Å, 1 Y at 2.26 Å and 2 Na at 2.36 and 2.71 Å", "O2": "1 Pu at 2.00 Å, 1 Y at 2.23 Å and 2 Na at 2.34 and 2.68 Å"}, "shortest_distances_of_other_pairs_Å": {"Na–Pu": 3.33, "Na–Y": 3.35}, "lowest_mixture_of_other_formulas": [{"formula": "Na5PuO6", "space_group": "C2/m", "share_of_atoms": 0.48, "formation_energy_eV_per_atom": -2.155, "structure_is_by_analogy": true}, {"formula": "YPuO4", "space_group": "R-3m", "share_of_atoms": 0.36, "formation_energy_eV_per_atom": -3.532, "structure_is_from": "OQMD"}, {"formula": "Y2O2(O2)", "space_group": "C2/m", "share_of_atoms": 0.12, "formation_energy_eV_per_atom": -3.329, "structure_is_by_analogy": true}, {"formula": "O2", "share_of_atoms": 0.04}], "energy_above_that_mixture_meV_per_atom": 49}, "notes_on_the_results": {"notes": ["Through its 6 O, Na1 shares a face with 1 Y, edges with 3 Pu, and corners with 6 Na (Na–O–Na 107 to 110°) and 3 Y. Through its 6 O, Na2 shares a face with 1 Pu, edges with 3 Y, and corners with 6 Na (Na–O–Na 107 to 110°) and 3 Pu. Through its 6 O, Y shares a face with 1 Na, edges with 3 Na, and corners with 3 Na and 6 Pu. Through its 6 O, Pu shares a face with 1 Na, edges with 3 Na, and corners with 3 Na and 6 Y.", "Occupations of the f shells' natural orbitals, out of 1 for each spin, with U = 1 eV on Pu: Pu, majority 0.99, 0.50 × 3, 0.23 × 2, 0.22 and minority 0.35 × 3, 0.20 × 3, 0.00. These 5f orbitals are found without spin–orbit coupling, which would mix them, so the real states are combinations of them.", "The electrons with a U may settle in several states, and this is the lowest that a search found in this cell."]}, "run_times": {"relaxation_and_ground_state": ["The learned potential PET-OMat, first guess at the structure, which DFT may not use (10 atoms): 7 s on 4 vCPUs (Intel Xeon).", "r²SCAN+U single point, 7 runs: from 5 s (10 atoms, 4×4×4 k-mesh, light settings) to 18 s (10 atoms, 4×4×4 k-mesh, spin-polarised) on 4 vCPUs, summing to 92 s.", "r²SCAN+U single point, 6 runs (spin-polarised): from 7 s (20 atoms, 32 k-points, light settings) to 36 s (10 atoms, 7×7×7 k-mesh) on 16 vCPUs, summing to 1.9 min.", "r²SCAN+U search for the lowest filling of the orbitals, 2 runs (16 k-points, spin-polarised, light settings): 14 s (20 atoms) and 76 s (10 atoms) on 4 vCPUs (Intel Xeon).", "r²SCAN+U relaxation (10 atoms, 4×4×4 k-mesh, spin-polarised, 10 steps): 62 s on 4 vCPUs (AMD EPYC).", "r²SCAN+U single point with band energies, 3 runs (20 atoms, 196 k-points, spin-polarised): from 42 s (bands at 38 k-points) to 90 s (bands at 52 k-points) on 16 vCPUs, summing to 3.1 min.", "r²SCAN+U single point with band energies (20 atoms, 25 k-points, bands at 12 k-points, spin-polarised): 52 s on 4 vCPUs (Intel Xeon).", "r²SCAN+U+SOC single point with band energies, 2 runs (20 atoms, 25 k-points): 26 s (bands at 12 k-points) and 9.8 min (with a search for the band edges over many further k-points) on 16 vCPUs.", "Together these used 4.4 vCPU-hours."]}}